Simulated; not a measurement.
{"formula": "Mn3GeC", "space_group": "I4/mcm", "property": "electric field gradients and quadrupole couplings", "method": {"name": "r²SCAN", "program": "dft", "known_error": "In our tests on 74 crystals, none a known magnet or with a U, 83 quadrupole couplings lay typically 10% from the measured ones, but small ones can be far off, and in four salts with nearly degenerate d orbitals Fe's Mössbauer splittings were mostly 1.6 to 3 times too large."}, "notes": ["The gradients are for atoms at rest. Vzz is the tensor's principal value of largest size. A coupling is the size of eQVzz/h, for the isotope's tabulated quadrupole moment Q (Stone, IAEA, INDC(NDS)-0833, 2021). A site's number counts its element's sites in the structure's order.", "The gradients are those of the magnetic state, whose order, uneven filling of the orbitals or slight distortion can give a site a gradient or an asymmetry that the structure's symmetry forbids. Where it makes a site's atoms differ, the largest is given. An NQR line leaves out the hyperfine field of that order, which would split it.", "The remaining notes are on the crystal's structure and ground state.", "A real form can lie above another if it is made at high pressure or temperature. DFT can also misrank two forms, as r²SCAN puts rutile above anatase, and hcp Co above bcc.", "r²SCAN can give a metal moments that are too large, or that the real one lacks, and can choose the wrong order."], "caution": "Some of these results are doubtful; see the notes after them.", "values": {"sites": {"Mn1": {"Vzz_1e21_V_per_m2": -8.32, "asymmetry": 0.0, "Vzz_axis": "along c (towards a neighbouring C)", "isotope": "55Mn", "quadrupole_coupling_size_MHz": 66.4, "highest_NQR_line_MHz": 19.9}, "Mn2": {"Vzz_1e21_V_per_m2": -4.2, "asymmetry": 0.56, "Vzz_axis": "at right angles to c", "isotope": "55Mn", "quadrupole_coupling_size_MHz": 33.5, "highest_NQR_line_MHz": 9.53}, "Ge": {"Vzz_1e21_V_per_m2": -8.05, "asymmetry": 0.0, "isotope": "73Ge", "quadrupole_coupling_size_MHz": 38.2, "highest_NQR_line_MHz": 6.36}, "C": {"Vzz_1e21_V_per_m2": 0.63, "asymmetry": 0.0}}}, "structure": {"cell": {"a": 5.28, "c": 8.344}, "sites": [["Mn", "4a", 0, 0, 0.25], ["Mn", "8h", 0.1727, 0.6727, 0], ["Ge", "4b", 0, 0.5, 0.25], ["C", "4c", 0, 0, 0]], "relaxed_in": "r²SCAN", "starting_structure": "a measured one from the Crystallography Open Database"}, "ground_state": {"method": "r²SCAN", "program": "dft", "energy_above_hull_meV_per_atom": 37, "magnetic_order": "ferrimagnetic"}, "notes_on_the_results": {"notes": ["By Löwdin's projections, Mn1's d orbitals hold 5.67 electrons, and dxy + dx²−y² − (dxz + dyz)/2 − dz² is −0.10, with z along the axis of Vzz; Mn2's d orbitals hold 5.82 electrons, and dxy + dx²−y² − (dxz + dyz)/2 − dz² is +0.16, with z along the axis of Vzz. These counts move charge from anions to cations, so they compare only between sites with like neighbours, and to about 0.03 electron. A positive imbalance makes Vzz more positive, but uneven p orbitals, which aren't counted, often outweigh it.", "At Ge and C, a coarser mesh of k-points may change the gradient by up to a quarter, or by 0.04 × 10²¹ V/m² where it is small.", "The remaining notes are on the crystal's structure and ground state.", "The crystal lies 37 meV per atom above another structure of this formula, one built by analogy with a form of V₃GeC, in space group Cmcm."]}, "run_times": {"this_property": ["r²SCAN single point with electric field gradients, 2 runs (10 atoms, spin-polarised): 21 s (12×12×12 k-mesh) and 45 s (3,456 k-points) on 16 vCPUs (AMD EPYC).", "r²SCAN single point (10 atoms, 800 k-points, spin-polarised): 79 s on 4 vCPUs (Intel Xeon).", "Together these used 23 vCPU-minutes."]}}